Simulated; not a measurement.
{"material": "amorphous Al₆₅Hf₃₅ oxide", "nominal_atomic_percent": {"Al": 24.3, "Hf": 13.08, "O": 62.62}, "how_its_cells_were_made": "The learned potential PET-MAD-S 1.6 cooled 6 melts of about 99 atoms (starting temperature 4000 to 4300 K) at 89 to 95 K/ps, with its pressure corrected to DFT's, to 45% of their starting temperature, and then to 300 K in a few ps. VASP, in r²SCAN+rVV10 without spin, then relaxed each glass's atoms and volume at 0 K. Springs kept the hot anions from pairing. So fast a quench leaves more disorder than a real glass has, and the composition may really crystallise or unmix.", "cell": "Number 4 of 6. One cell's values scatter about the glass's.", "atoms_in_the_cell": {"Al": 24, "Hf": 13, "O": 62}, "structure": {"method": "A learned potential's quench, last relaxed in r²SCAN+rVV10 by our DFT code.", "cubic_cell_side_angstrom": 10.383, "positions_angstrom": {"Al": [[9.52, 9.95, 0.39], [10.06, 6.79, 8.25], [8.62, 5.08, 4.74], [8.29, 1.58, 9.59], [2.15, 4.13, 1.55], [6.96, 9.44, 4.85], [9.51, 8.07, 3.78], [9.5, 9.45, 6.36], [4.47, 8.6, 5.66], [4.43, 10.15, 2.76], [8.11, 2.04, 6.25], [0.55, 5.97, 3.68], [5.38, 1.49, 5.1], [1.79, 8.75, 7.54], [4.53, 4.93, 7.75], [0.29, 1.16, 7.91], [0.64, 3.16, 10.13], [6.01, 2.25, 8.17], [2.11, 6.46, 9.64], [2.27, 1.13, 5.82], [0.14, 3.19, 4.56], [4.38, 8.03, 9.02], [1.84, 9.04, 4.51], [9.41, 7.1, 0.68]], "Hf": [[6.78, 7.17, 6.95], [6.48, 9.54, 0.18], [3.18, 3.86, 4.84], [8.04, 4.6, 8.97], [3.22, 6.96, 2.76], [5.1, 5.78, 0.54], [8.57, 0.78, 2.95], [3.73, 1.06, 10.11], [1.47, 1.3, 2.31], [5.79, 5.73, 4.38], [5.55, 2.97, 2.15], [8.63, 4.14, 1.81], [1.15, 4.38, 7.16]], "O": [[10.37, 10.27, 1.87], [7.61, 2.51, 2.48], [10.16, 1.75, 3.6], [9.72, 4.98, 7.96], [6.01, 4.19, 8.51], [7.62, 0.87, 4.77], [0.72, 2.77, 8.4], [9.41, 0.8, 6.74], [5.13, 1.29, 3.35], [7.47, 5.1, 3.34], [8.5, 8.55, 0.23], [3.68, 5.8, 4.38], [2.03, 0.38, 4.24], [9.0, 3.43, 5.53], [3.99, 6.02, 9.04], [6.57, 4.34, 0.87], [2.61, 8.23, 8.96], [0.35, 7.12, 9.92], [1.43, 6.27, 7.82], [1.69, 0.24, 7.32], [9.59, 6.61, 4.81], [3.15, 4.21, 6.95], [7.39, 5.63, 5.83], [3.76, 1.98, 5.59], [5.37, 10.12, 5.39], [0.01, 9.23, 4.87], [5.07, 8.27, 7.38], [2.71, 8.65, 6.04], [0.41, 3.26, 1.52], [5.23, 6.44, 2.43], [6.78, 0.8, 9.08], [7.88, 8.82, 6.27], [9.79, 7.07, 2.36], [3.08, 0.19, 1.73], [1.46, 7.57, 3.7], [8.05, 2.66, 8.08], [5.81, 9.45, 1.96], [9.84, 0.57, 9.37], [1.24, 2.54, 5.84], [1.79, 5.51, 2.5], [9.85, 4.48, 3.45], [5.87, 7.53, 10.01], [3.71, 8.78, 3.76], [5.15, 3.73, 4.13], [8.13, 9.14, 3.49], [8.1, 0.58, 0.84], [0.01, 8.46, 7.52], [1.18, 4.8, 5.11], [5.16, 5.88, 6.47], [4.6, 9.68, 9.73], [6.32, 2.21, 6.42], [8.15, 6.73, 8.34], [3.97, 4.14, 1.33], [8.68, 5.56, 0.34], [5.99, 7.79, 4.93], [3.21, 6.89, 0.76], [1.9, 1.87, 0.26], [4.31, 2.04, 8.54], [8.98, 3.12, 10.26], [5.25, 1.63, 0.77], [2.36, 2.98, 3.15], [1.69, 4.66, 10.17]]}}, "density": {"method": "The volume that VASP's r²SCAN+rVV10 gave after the learned potential's quench.", "known_error": "It was 4% from the measured density (root mean square) in 45 oxide glasses and dense films.", "g_per_cm3": 5.87}, "thermal_conductivity": {"method": "Calculated by the harmonic theory of Allen and Feldman, in r²SCAN+rVV10 without spin, by our plane-wave PAW DFT code. That relaxed the cell's atoms again at its volume, to 0.003 eV/Å, and found its force constants by perturbation theory, at 500 eV and Γ. They were interpolated to 4×4×4 wavevectors, with the long-ranged forces of the Born charges. A mode's diffusivity sums its couplings to the others by the heat flux, and we gave that sum's delta function a Gaussian's standard deviation of 1.4 meV, which is four spacings of the lower half of the modes. The modes have Bose–Einstein statistics, and the structure is frozen at every temperature. Anharmonicity, the long free paths of sound waves, any electrons' heat and a film's interfaces are left out.", "known_error": "It usually reads low, and it failed its check on films. For about 55 bulk oxide glasses at room temperature, it gave a median 0.8 of the measured value, and 0.65 to 1.1 for eight in ten. About a quarter of those were measured as diffusivities, which we multiplied by our own heat capacities. For 19 oxide and nitride films the median was 0.8 too, but that range was 0.5 to 1.6, and it predicted the changes between one laboratory's films no better than assuming none. In–Zn and In–Ga–Zn oxides read 0.45 to 0.75, and no oxide of Hf or Zr could be checked. Other temperatures are nearly unchecked, and the cold values can be much lower still, as Si₃N₄'s was at 100 K.", "at_300_k_w_per_m_k": 0.978, "along_x_y_and_z_at_300_k_w_per_m_k": [1.03, 0.939, 0.965], "by_temperature_w_per_m_k": {"100 K": 0.374, "150 K": 0.583, "200 K": 0.753, "250 K": 0.882, "300 K": 0.978, "400 K": 1.1, "500 K": 1.18, "600 K": 1.22}}, "dielectric_response": {"method": "Perturbation theory in r²SCAN+rVV10 by our DFT code, on a shifted 2×2×2 mesh, with the ions' part from the harmonic modes at Γ. One soft mode can dominate that part in a cell.", "known_error": "These weren't themselves checked against measurements. In 356 oxide cells both constants were a median 2% above those of a method in VASP, whose static constant erred by about 25% against measured oxides. That one was 1.6 to 1.8 times too high for five of nine films with much La or Zr, and only 0.4 to 0.6 of the four highest measured constants, those of Nb₂O₅, SrTa₂O₆, LaLuO₃ and a bismuth borate.", "electronic_dielectric_constant": 3.42, "static_dielectric_constant": 11.7, "mean_born_charges_e": {"Al": 2.9, "Hf": 4.59, "O": -2.09}}, "run_times": ["r²SCAN+rVV10 relaxation, perturbation theory with a field and Allen–Feldman sums in our DFT code (99 atoms): 466 s on 16 vCPUs (AMD EPYC)."]}